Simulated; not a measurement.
{"formula": "UAuSn", "space_group": "P6_3/mmc", "property": "Mössbauer parameters", "of": {"nucleus": "197Au"}, "method": {"name": "r²SCAN", "program": "dft", "known_error": "Those of linear gold(I) were 11 to 38% too small, and those of square-planar gold(III) up to 1.9 mm/s off, most of all where the measured one is near zero. These runs use the DFT code's usual PAW data, as the ground state did."}, "notes": ["The hyperfine field rests on the calculated magnetic order, leaves out its orbital and dipolar parts, which can be as large, and isn't given as a value. It has hardly been tested at this nucleus, and may be several times off.", "Spin–orbit coupling is left out, which can move the gradients at and beside U, Au and Sn. In our tests it moved some heavy elements' by next to nothing, and Bi's in Bi₂Se₃ by over half.", "The gradients are those of the magnetic state, whose order, uneven filling of the orbitals or slight distortion can give a site a gradient or an asymmetry that the structure's symmetry forbids.", "The line was fitted to shifts from −1.47 to +2.45 mm/s, so one outside that range may be further off.", "The remaining notes are on the crystal's structure and ground state.", "A partly filled 5f shell has several states in r²SCAN, and a calculation can end in one that is up to 0.1 eV per atom above the lowest, with another gap and another ranking of the magnetic orders. In our tests, r²SCAN's volumes for metals with moments on uranium ran from 4% too small to 7% too large.", "DFT can miss strong correlation in the 5f bands of uranium, so the real states at the Fermi level may be quite different.", "r²SCAN can give a metal moments that are too large, or that the real one lacks, and can choose the wrong order."], "caution": "The crystal's structure or ground state is in some doubt; see the notes after the results.", "values": {"sites": {"Au": {"isomer_shift_mm_per_s": null, "quadrupole_splitting_mm_per_s": 2.16, "Vzz_1e21_V_per_m2": 20.3, "asymmetry": 0.06, "Vzz_axis": "along c", "contact_hyperfine_field_T": null}}}, "structure": {"cell": {"a": 4.746, "c": 7.564}, "sites": [["U", "2a", 0, 0, 0], ["Au", "2c", "1/3", "2/3", 0.25], ["Sn", "2d", "1/3", "2/3", 0.75]], "relaxed_in": "r²SCAN", "starting_structure": "a calculated one from the Materials Project"}, "ground_state": {"method": "r²SCAN", "program": "dft", "energy_above_hull_meV_per_atom": 0, "magnetic_order": "antiferromagnetic"}, "notes_on_the_results": {"notes": ["The parameters are for atoms at rest. Velocities are for the γ ray of 77.3 keV. The splitting has the sign of eQVzz, for the ground level's tabulated quadrupole moment Q of +547 mb (Stone, IAEA, INDC(NDS)-0833, 2021).", "At Au the isomer shift comes out as +3.42 mm/s.", "At Au the calculation gives a contact hyperfine field of size 11.5 T.", "By Löwdin's projections in the DFT code, Au's d orbitals hold 9.57 electrons, and dxy + dx²−y² − (dxz + dyz)/2 − dz² is −0.10, with z along the axis of Vzz. These counts move charge from anions to cations, so they compare only between sites with like neighbours, and to about 0.03 electron. A positive imbalance makes Vzz more positive, but uneven p orbitals, which aren't counted, often outweigh it.", "The isomer shift is against a source in Pt, from the density at the nucleus by a straight line that is fitted to the measured shifts of 12 sites. It misses those by nearly a fifth of their range, so the shift isn't given as a value.", "The remaining notes are on the crystal's structure and ground state.", "The crystal's relaxation moved far from the starting structure.", "The ground state's moments on uranium are the spins alone, without the orbital moments that spin–orbit coupling brings. The real moments on uranium, and their order, may be quite different, and in many such metals they vanish.", "In its magnetic order, a distortion strains the crystal by up to 0.6% and shifts atoms by up to 0.02 Å, which is averaged out in the structure that is given.", "Spin–orbit coupling takes the ground state's density of states at the Fermi level from 0.34 to 0.44 per eV per atom."]}, "run_times": {"this_property": ["r²SCAN single point with electric field gradients (12 atoms, 648 k-points, spin-polarised): 88 s on 16 vCPUs (Intel Xeon).", "r²SCAN single point with electric field gradients on a coarser k-mesh as a check, 2 runs (12 atoms, 320 k-points, spin-polarised): 92 s to 4.4 min each on 16 vCPUs (Intel Xeon).", "r²SCAN single point (12 atoms, 320 k-points, spin-polarised): 56 s on 16 vCPUs (AMD EPYC).", "Together these used 2.2 vCPU-hours."]}}